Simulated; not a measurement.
{"formula": "FeNi2", "space_group": "Pnma", "property": "plasma frequency and Fermi velocity", "method": {"name": "r²SCAN", "program": "The DFT code and BoltzTraP2 26.3.1", "known_error": "In our tests on 28 metals, its plasma frequencies missed the measured ones by 13% in the median and were mostly too high, most of all in the magnets Fe and FeSn, at 1.7 and 2.6 times the measured."}, "notes": ["BoltzTraP2 interpolated the bands from 1760 irreducible k-points. The sums over the Fermi surface are at 300 K, without spin–orbit coupling. The plasma frequency is Drude's, unscreened. All electrons are taken to have one mean free path λ, which isn't calculated. Correlations that make electrons heavier are left out.", "These are the figures of the magnetic order that is given, and can change much with that order.", "The remaining notes are on the crystal's structure and ground state.", "r²SCAN puts the magnetic metals Cr, Fe and Co too low in energy beside many of their compounds, so one that has been made can seem unstable, most of all where that element is among its competing phases.", "r²SCAN can give a metal moments that are too large, or that the real one lacks, and can choose the wrong order."], "structure": {"cell": {"a": 4.969, "b": 3.557, "c": 7.48}, "sites": [["Fe", "4c", 0.1411, 0.25, 0.0911], ["Ni", "4c", 0.1134, 0.25, 0.7547], ["Ni", "4c", 0.1352, 0.25, 0.419]], "relaxed_in": "r²SCAN", "starting_structure": "a calculated one from the Alexandria database"}, "values": {"plasma_frequency_eV": 5.98, "rms_fermi_velocity_1e5_m_per_s": 5.27, "resistivity_times_mean_free_path_1e-16_ohm_m2": 10.5, "lowest_plasma_frequency_eV": 5.93, "highest_plasma_frequency_eV": 6.06, "resistivity_times_mean_free_path_along_best_axis_1e-16_ohm_m2": 9.53, "resistivity_times_mean_free_path_along_worst_axis_1e-16_ohm_m2": 12.8, "spin_polarisation_of_current_percent": 83}, "ground_state": {"method": "r²SCAN", "program": "dft", "energy_above_hull_meV_per_atom": 20, "magnetic_order": "ferromagnetic"}, "notes_on_the_results": {"notes": ["The plasma frequency is 6.06 eV along a, 5.96 along b and 5.93 along c, with a root mean square of 5.98.", "The resistivity times λ is 9.53 × 10⁻¹⁶ Ω m² along b, 9.72 along a and 12.8 along c, with a harmonic mean of 10.5.", "The mean plasma frequency is 5.72 eV for the majority spin and 1.74 eV for the minority spin, which add in squares. In these sums the two spins have 0.14 and 0.41 states per eV and atom, with root-mean-square velocities of 10.1 and 1.77 × 10⁵ m/s. With one relaxation time, the current's spin polarisation is 83%, in favour of the majority spin."]}, "run_times": {"this_property": ["r²SCAN single point with band energies, 17 runs (12 atoms, 700 k-points, spin-polarised): from 20 s (bands at 293 k-points) to 71 s (bands at 222 k-points) on 16 vCPUs, summing to 8.8 min.", "BoltzTraP2, band interpolation and Boltzmann transport, 4 runs (12 atoms): from 36 s (18 bands, 112 irreducible k-points) to 53 s (19 bands, 1,760 irreducible k-points) on 4 vCPUs (AMD EPYC), summing to 2.9 min.", "Together these used 2.5 vCPU-hours."]}}